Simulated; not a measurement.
{"material": "amorphous Ta₅₃Ti₂₈Nb₁₁Si₈ oxide", "nominal_atomic_percent": {"Nb": 3.31, "O": 69.88, "Si": 2.41, "Ta": 15.96, "Ti": 8.43}, "how_its_cells_were_made": "The learned potential PET-MAD-S 1.6 cooled 6 melts of about 100 atoms (starting temperature 3800 to 4500 K) at 83 to 99 K/ps, with its pressure corrected to DFT's, to 45% of their starting temperature, and then to 300 K in a few ps. VASP, in r²SCAN+rVV10 without spin, then relaxed each glass's atoms and volume at 0 K. Springs kept the hot anions from pairing. So fast a quench leaves more disorder than a real glass has, and the composition may really crystallise or unmix.", "cell": "Number 3 of 6. One cell's values scatter about the glass's.", "atoms_in_the_cell": {"Nb": 3, "O": 70, "Si": 2, "Ta": 17, "Ti": 8}, "structure": {"method": "A learned potential's quench, last relaxed in r²SCAN+rVV10 by our DFT code.", "cubic_cell_side_angstrom": 10.981, "positions_angstrom": {"Nb": [[10.02, 8.53, 0.05], [5.84, 4.06, 0.12], [1.2, 4.59, 3.19]], "O": [[10.64, 7.98, 5.69], [0.99, 7.99, 8.14], [2.96, 5.46, 2.65], [1.06, 2.6, 6.61], [2.49, 3.0, 2.81], [1.09, 4.97, 1.14], [5.24, 3.96, 1.97], [9.33, 5.78, 1.87], [9.99, 3.91, 10.78], [3.93, 3.63, 4.95], [5.15, 2.67, 9.97], [8.4, 1.84, 3.75], [6.84, 8.07, 2.46], [7.1, 10.52, 2.72], [6.53, 0.15, 0.24], [9.95, 8.67, 1.9], [3.78, 7.53, 8.81], [0.16, 1.82, 9.74], [8.02, 8.62, 0.15], [8.52, 2.34, 9.37], [3.08, 7.1, 6.25], [9.59, 4.74, 5.14], [5.51, 0.8, 7.7], [2.39, 0.29, 9.06], [6.76, 7.4, 8.73], [6.39, 8.62, 5.23], [6.26, 2.76, 4.59], [7.49, 4.79, 3.61], [4.92, 1.42, 2.41], [7.46, 0.01, 5.22], [4.19, 5.26, 0.09], [5.65, 8.13, 10.77], [4.66, 9.72, 1.81], [4.72, 10.29, 9.56], [9.15, 6.62, 10.3], [8.66, 10.82, 9.64], [3.83, 8.53, 4.01], [9.5, 8.68, 8.57], [5.05, 0.28, 4.92], [1.39, 4.43, 5.08], [9.45, 10.82, 6.98], [10.71, 3.45, 2.91], [7.14, 9.75, 7.79], [9.43, 2.42, 5.97], [3.54, 2.19, 7.7], [10.18, 3.88, 8.19], [8.64, 7.38, 3.9], [5.72, 6.35, 6.66], [2.78, 0.12, 3.36], [2.92, 4.8, 7.47], [0.9, 1.44, 1.45], [3.12, 1.62, 0.01], [2.34, 10.47, 1.0], [0.39, 6.35, 3.43], [6.84, 5.84, 0.92], [2.83, 7.79, 1.25], [7.33, 4.04, 6.6], [7.22, 2.87, 0.63], [4.74, 9.13, 6.95], [5.1, 6.14, 4.11], [0.36, 7.22, 0.2], [0.48, 5.79, 7.16], [9.26, 0.98, 1.21], [1.17, 8.98, 3.39], [6.76, 5.04, 9.5], [10.8, 0.88, 4.12], [9.43, 9.74, 4.31], [0.13, 10.01, 10.56], [1.97, 5.9, 9.75], [8.75, 6.35, 7.29]], "Si": [[10.01, 2.95, 9.48], [8.69, 10.06, 8.22]], "Ta": [[2.24, 6.61, 7.98], [2.82, 3.33, 6.42], [4.66, 7.52, 5.37], [6.28, 9.43, 1.08], [10.6, 8.04, 3.78], [7.66, 9.12, 3.97], [6.21, 1.1, 3.75], [2.85, 9.3, 2.53], [8.08, 3.48, 4.9], [10.78, 4.05, 6.42], [4.15, 1.16, 9.17], [1.31, 0.52, 10.58], [5.23, 8.65, 8.78], [2.99, 1.39, 2.01], [2.59, 6.07, 0.55], [8.03, 1.24, 10.86], [7.1, 5.6, 7.63]], "Ti": [[10.36, 7.44, 7.36], [4.42, 4.59, 3.44], [10.41, 1.67, 2.57], [5.93, 10.58, 6.49], [9.37, 0.6, 5.3], [7.75, 6.21, 2.6], [10.33, 5.55, 0.42], [7.29, 6.94, 10.46]]}}, "density": {"method": "The volume that VASP's r²SCAN+rVV10 gave after the learned potential's quench.", "known_error": "It was 4% from the measured density (root mean square) in 45 oxide glasses and dense films.", "g_per_cm3": 6.16}, "thermal_conductivity": {"method": "Calculated by the harmonic theory of Allen and Feldman, in r²SCAN+rVV10 without spin, by our plane-wave PAW DFT code. That relaxed the cell's atoms again at its volume, to 0.003 eV/Å, and found its force constants by perturbation theory, at 500 eV and Γ. They were interpolated to 4×4×4 wavevectors, with the long-ranged forces of the Born charges. A mode's diffusivity sums its couplings to the others by the heat flux, and we gave that sum's delta function a Gaussian's standard deviation of 1.1 meV, which is four spacings of the lower half of the modes. The modes have Bose–Einstein statistics, and the structure is frozen at every temperature. Anharmonicity, the long free paths of sound waves, any electrons' heat and a film's interfaces are left out.", "known_error": "It usually reads low, and it failed its check on films. For about 55 bulk oxide glasses at room temperature, it gave a median 0.8 of the measured value, and 0.65 to 1.1 for eight in ten. About a quarter of those were measured as diffusivities, which we multiplied by our own heat capacities. For 19 oxide and nitride films the median was 0.8 too, but that range was 0.5 to 1.6, and it predicted the changes between one laboratory's films no better than assuming none. In–Zn and In–Ga–Zn oxides read 0.45 to 0.75, and no oxide of Hf or Zr could be checked. Other temperatures are nearly unchecked, and the cold values can be much lower still, as Si₃N₄'s was at 100 K.", "cautions": ["Some of these results are doubtful; see the notes after them."], "at_300_k_w_per_m_k": 0.805, "along_x_y_and_z_at_300_k_w_per_m_k": [0.782, 0.846, 0.787], "by_temperature_w_per_m_k": {"100 K": 0.403, "150 K": 0.556, "200 K": 0.666, "250 K": 0.746, "300 K": 0.805, "400 K": 0.882, "500 K": 0.928, "600 K": 0.956}, "notes_on_the_results": {"cautions": ["In this cell, some interpolated modes away from Γ are imaginary, and are left out."]}}, "dielectric_response": {"method": "Perturbation theory in r²SCAN+rVV10 by our DFT code, on a shifted 2×2×2 mesh, with the ions' part from the harmonic modes at Γ. One soft mode can dominate that part in a cell.", "known_error": "These weren't themselves checked against measurements. In 356 oxide cells both constants were a median 2% above those of a method in VASP, whose static constant erred by about 25% against measured oxides. That one was 1.6 to 1.8 times too high for five of nine films with much La or Zr, and only 0.4 to 0.6 of the four highest measured constants, those of Nb₂O₅, SrTa₂O₆, LaLuO₃ and a bismuth borate.", "electronic_dielectric_constant": 4.55, "static_dielectric_constant": 25.6, "mean_born_charges_e": {"Nb": 6.88, "O": -2.56, "Si": 4.33, "Ta": 6.47, "Ti": 4.97}}, "run_times": ["r²SCAN+rVV10 relaxation, perturbation theory with a field and Allen–Feldman sums in our DFT code (100 atoms): 623 s on 16 vCPUs (AMD EPYC)."]}